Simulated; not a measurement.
{"formula": "CaBi4", "space_group": "C2/c", "property": "optical response and colour of a metal", "method": {"name": "r²SCAN+rVV10", "program": "dft", "known_error": "In our tests on 21 metals, its reflectance near 633 nm missed the measured one by 4 percentage points in the median, but by 19 to 28 in copper, TiN and AuAl₂, and in an earlier test by 38 in VN."}, "notes": ["The spectrum is that of independent particles, without local fields or spin–orbit coupling. The free electrons' damping isn't calculated, but taken as 0.1 eV. The transitions between bands are smeared by 0.1 eV, and their lifetimes, which would smooth peaks and dips, are left out.", "A reflectance is a flat surface's at normal incidence, and the colour is that of its mirror reflection in daylight. They and ε are means over polarisations. The film is free-standing and has that mean ε, and the sunlight is AM1.5G. The sphere is far smaller than the wavelength, and a value for a range is a mean over photon energy.", "The lowest plasmon is taken as the first energy at which ε₁ rises through zero with an ε₂ under 2, or under 5 if that zero is sharp. The strongest peak of energy loss can lie far higher. Over 8 eV ε₁ often grazes zero, so the plasmon can be many eV wide, and another zero could have counted. Its energy hasn't been tested against measurement."], "structure": {"cell": {"a": 11.608, "b": 6.822, "c": 8.316, "beta": 104.63}, "sites": [["Ca", "4e", 0, 0.1264, 0.25], ["Bi", "8f", 0.0784, 0.3435, 0.9317], ["Bi", "8f", 0.2349, 0.1226, 0.6452]], "relaxed_in": "r²SCAN+rVV10", "starting_structure": "a calculated one from the Alexandria database"}, "values": {"unscreened_plasma_energy_of_free_electrons_eV": 3.44, "least_unscreened_plasma_energy_over_polarisations_eV": 3.21, "polarisation_of_plasmon_and_onset": "in the direction in which the crystal conducts best", "lowest_plasmon_eV": 13.78, "interband_onset_eV": null, "reflectance_percent": {"450 nm": 63, "550 nm": 64, "633 nm": 64, "650 nm": 64}, "permittivity_at_633_nm": {"ε1": -6.2, "ε2": 30}, "interband_ε2": {"0.5 eV": 37, "0.75 eV": 53, "1 eV": 54, "1.25 eV": 43, "1.5 eV": 38, "2 eV": 30, "3 eV": 15, "5 eV": 5.0}, "plasmonic_quality_−ε1/ε2_at_633_nm": 0.2, "colour_CIELAB": {"L*": 84, "a*": 0, "b*": 0, "C*": 0}, "sunlight_absorbed_by_an_opaque_piece_percent": 36, "daylight_through_a_10_nm_film_percent": 15, "width_of_hyperbolic_range_eV": 0.0, "absorption_of_a_small_sphere_in_water_um2_per_um3": {"400 to 700 nm": 12, "700 to 1350 nm": 3.4}, "mean_interband_ε2_from_800_to_2500_nm": 46}, "ground_state": {"method": "r²SCAN+rVV10", "program": "dft", "energy_above_hull_meV_per_atom": 78, "magnetic_order": "none"}, "notes_on_the_results": {"notes": ["The free electrons' plasma energy is 3.44 eV (3.6 at 3° from a, 3.5 along b and 3.2 nearly perpendicular to the ab plane). The plasmon is given for light polarised in the direction in which the crystal conducts best. That polarisation's ε₁ first rises through zero at 0.48 eV, but with an ε₂ of 54 that is too damped to count as a plasmon. The lowest zero that is sharp, or has little loss, is the plasmon at 13.78 eV.", "Up to 8 eV, the mean ε₂ of the transitions between bands has a local peak of 58 at 0.9 eV. For light polarised in the direction in which the crystal conducts best, the ε₂ of the transitions between bands is already over 1 at 0.3 eV, the lowest energy that is looked at, so no onset is given. A clear window, in which it stays under 1 just above the plasmon, is looked for only where the plasmon lies under 5 eV.", "At 633 nm, depending on the polarisation, the reflectance runs from 62 to 65%, a contrast of 3 points.", "The absorption of a small sphere of it in water has no strong, clear peak between 0.5 and 5 eV, but rises to 97 μm² per μm³ by 5 eV. The sphere's plasmon needs ε₁ near −3.5 and a small ε₂.", "From 0.98 eV to 1.65 eV, ε₁ is negative for one polarisation and positive for another, and that is the widest of several such stretches. But to count as hyperbolic it has to be larger in size than ε₂ in both, and no such range is 0.05 eV wide. Within that stretch it comes nearest at 1.24 eV, where ε is −5.9 + 45i at 13° from a and 7.9 + 48i at 28° from c.", "The remaining notes are on the crystal's structure and ground state.", "The crystal's relaxation began in space group P-1 with 10 atoms in the primitive cell, and ended within 0.03 Å of the higher symmetry of space group C2/c."]}, "run_times": {"this_property": ["r²SCAN+rVV10 single point with independent-particle optics (10 atoms, 210 k-points, 105-point k-mesh for the optics, 167 bands, k·p interpolation between the k-points): 78 s on 16 vCPUs (AMD EPYC)."]}}